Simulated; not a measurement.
{"formula": "Rb2TeF7", "space_group": "C2/c", "property": "magnetic ground state among collinear orders", "method": {"name": "r²SCAN", "program": "dft", "known_error": "On insulators without a U in our tests, it told rightly whether a magnet has a net moment or is an antiferromagnet in 124 of 135, missed measured ordered moments by 0.4 μB on average, and gave an order to 9 of 22 that really have none. Its competing phases and elements may have used any of our builds. Put on one zero, their energies agreed within 0.13 meV per atom in nine of ten, but about one magnetic run in fifty ended in another state."}, "notes": ["The moments are spins alone, and a site's is that within a sphere whose radius is about 0.4 of its atom's shortest bond.", "A label such as F1 counts that element's sites, in the structure's order.", "The values with spin–orbit coupling rest on a further run, with no atom moved and the spins started along c. All the others leave it out."], "caution": "Some of these results are doubtful; see the notes after them.", "values": {"magnetic_order": "antiferromagnetic", "kind_of_order_is_decided_in_this_method": true, "net_moment_μB_per_formula_unit": 0.0, "site_moments_μB": {"Te": [0.15, -0.15], "F1": [0.05, -0.05], "F2": [0.09, -0.09], "F3": [0.13, -0.13], "F4": [0.09, -0.09]}, "with_spin_orbit": {"sizes_of_spin_moments_μB": {"Te": 0.15}}, "without_it_on_the_same_k_points": {"sizes_of_spin_moments_μB": {"Te": 0.15}}, "list_of_orders": [{"order": "the ground state's order (spins opposed in all of the Te–Te pairs at 4.70 Å and all at 6.02 Å)", "energy_meV_per_magnetic_atom": -1.3}, {"order": "spins opposed in all of the Te–Te pairs at 4.70 Å and half at 6.02 Å", "energy_meV_per_magnetic_atom": -1.2}, {"order": "spins opposed in all of the Te–Te pairs at 4.70 Å and none at 6.02 Å", "energy_meV_per_magnetic_atom": -1.0}, {"order": "spins opposed in half of the Te–Te pairs at 4.70 Å and all at 6.02 Å", "energy_meV_per_magnetic_atom": -0.9}, {"order": "parallel spins", "energy_meV_per_magnetic_atom": 0}]}, "structure": {"cell": {"a": 14.412, "b": 6.815, "c": 9.241, "beta": 130.95}, "sites": [["Rb", "8f", 0.1743, 0.0338, 0.2527], ["Te", "4e", 0, 0.5611, 0.25], ["F", "4e", 0, 0.8558, 0.25], ["F", "8f", 0.0779, 0.3663, 0.0172], ["F", "8f", 0.1081, 0.3138, 0.4084], ["F", "8f", 0.1595, 0.3771, 0.8166]], "relaxed_in": "r²SCAN", "starting_structure": "a calculated one from the Alexandria database"}, "ground_state": {"method": "r²SCAN", "program": "dft", "energy_above_hull_meV_per_atom": 43}, "notes_on_the_results": {"notes": ["By their coarse meshes of k-points, the list's energies can be several meV off.", "The crystal's relaxation moved far from the starting structure.", "Spins are parallel out to 2.72 Å, and opposed in all of the F2–F2 pairs at 2.74 Å and in none of the F2–F4 pairs at 2.77 Å.", "This is the lowest state found from 15 collinear starts. The list's distances and energies, per magnetic atom, are from rougher runs with fewer k-points, on the structure relaxed from parallel spins. With the full k-points, and relaxed only where that promised a gain, this state lies 1.3 meV per magnetic atom below parallel spins. Relaxing this order promised next to no gain, so its structure is the one to which the parallel start relaxed. The list leaves out further states, from −0.8 up. The atoms that count as magnetic here are all of the Te and 6/7 of the F.", "Where a spin is spread over several atoms, as here, the gap in r²SCAN was typically about half of HSE06's in our tests.", "By the formula's charges, its Te has a partly filled s shell, so in the real crystal those ions may split into two valences, and have no moments. In our tests the lowest forms of BaBiO₃, SrBiO₃ and BiO₂ had two Bi sites and no moments."]}}